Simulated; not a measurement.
{"formula": "TlLaGeSe4", "space_group": "Pbca", "property": "point defect", "of": {"defect": "F on Se's site", "site": ["Se", "8c", 0.0331, 0.685, 0.0015]}, "method": {"name": "r²SCAN+rVV10 supercell at one k-point, searched from several starting structures in PBEsol, corrected for its size, and set against HSE06's band edges", "program": "VASP 6.6.1, with our DFT code for the band edges and the permittivity, and pydefect 0.10.1 for the correction"}, "notes": ["F₂ is taken as no richer than at 1000 K and 1 bar, and all else is at 0 K.", "Only the nearest neighbours are listed, so longer bonds may be left out.", "The remaining notes are on the crystal's structure and ground state.", "The gap in r²SCAN+rVV10 is typically 20 to 30% too narrow, by our tests.", "With spin–orbit coupling a gap in r²SCAN+rVV10 is usually too narrow, so it needn't be nearer the real one than the gap without."], "caution": "The crystal's structure or ground state is in some doubt; see the notes after the results.", "values": {"host_band_gap_eV": 1.99, "stable_charges": [1, -1], "transition_levels": [{"charges": "+1/-1", "above_valence_band_eV": 0.91, "below_conduction_band_eV": 1.08}], "formation_energy_with_fermi_level_at_valence_band_top_eV": {"+1": 0.6, "-1": 2.41}, "formation_energy_with_fermi_level_in_mid_gap_eV": 1.42, "growth_for_these_energies": {"favours_the_defect": "most", "chemical_potentials_from_elements_at_0_K_eV": {"F": -4.34, "Se": -0.53}, "in_equilibrium_with": ["elemental Ge", "solid La₂SeF₄ (structure by analogy)", "solid TlGeSe₂ from OQMD", "solid Tl₃GeSe₃ (structure by analogy)"]}}, "structure": {"cell": {"a": 7.132, "b": 19.116, "c": 11.54}, "sites": [["Tl", "8c", 0.1695, 0.1969, 0.2476], ["La", "8c", 0.2277, 0.0664, 0.8935], ["Ge", "8c", 0.2158, 0.1134, 0.5564], ["Se", "8c", 0.0331, 0.685, 0.0015], ["Se", "8c", 0.0726, 0.5844, 0.4069], ["Se", "8c", 0.0932, 0.6605, 0.7031], ["Se", "8c", 0.1232, 0.0047, 0.6411]], "relaxed_in": "r²SCAN+rVV10", "starting_structure": "a measured one from the Crystallography Open Database"}, "ground_state": {"method": "r²SCAN+rVV10", "program": "our DFT code", "energy_above_hull_meV_per_atom": 0, "magnetic_order": "none"}, "notes_on_the_results": {"notes": ["Charges from +1 to −1 were calculated, in a supercell of 112 atoms whose images lie 13.6 Å apart. There, at one mean-value k-point, away from Γ, VASP relaxed twelve defect structures with PBEsol, and then, with r²SCAN+rVV10, the best at each charge that the defect held. A relaxation stops, often at its first step in the second functional, once it is predicted to gain under 4 meV more in the first or 8 meV in the second, and that gain is counted. One that runs out of steps may have up to 50 meV left. The size correction (after Kumagai and Oba) uses a static permittivity taken as 14.4 to 19.1 by axis. In our DFT code's perturbation theory with r²SCAN a polar vibration is too near zero in frequency to fix the permittivity, and that vibration is taken as real and very soft. Of three sites it is on the one that is lowest at a charge of +1, by 0.11 and 0.12 eV in PBEsol. Its other charges were started only there, and on another site its levels may differ. Of the four sites that Se has, only three were calculated.", "Aligned by the mean electrostatic potential, HSE06's valence-band top lies 0.19 eV below r²SCAN+rVV10's, and its conduction-band bottom 0.18 eV above r²SCAN+rVV10's, whose gap is 1.61 eV with the supercell's settings. These values leave out spin–orbit coupling, which narrows the ground state's gap by 0.13 eV. Unless it is said below, a deep level stays put while those edges move, so its depth changes by that edge's shift.", "The level (+1/−1) takes more than one electron at once (negative U), and there the charge 0 lies 0.12 eV higher with its hole self-trapped (and its self-interaction taken out).", "At a charge of +1, it has 1 Ge at 1.90 Å and 1 La at 2.50 Å, where Se had 1 Ge at 2.34 Å and 1 La at 3.10 Å, and lies 0.9 Å off the site. At a charge of −1, it has 1 La at 2.17 Å, where Se had 1 Ge at 2.34 Å and 1 La at 3.10 Å (of which 1 Ge is now 3.09 Å away), and lies 1.3 Å off the site.", "The following capture's numbers are only for information, and aren't settled, since one of its two states is never stable. At a charge of 0 the defect can capture an electron from the conduction-band bottom, which frees 1.21 eV. The atoms then move, by 7.4 amu^½ Å in mass-weighted distance, and give 0.60 eV to phonons, so the emission peaks at 0.61 eV. Of that relaxation, 0.09 eV is the correction for the cell's size, mostly for the ions' polarisation beyond it. The motion and its forces are only those within the cell. By the forces that set off that motion, the phonons' mean energy is 22 meV, and so the Huang–Rhys factor is 27. That makes the band 0.27 eV wide at half its height in the cold, and 0.43 eV at 300 K. The two states' parabolas cross 0.16 eV up, which is the classical barrier to capture without light. Any error in HSE06's gap passes into these energies. This capture is at the level (0/−1), 0.78 eV above the valence-band top and 1.21 eV below the conduction-band bottom. That isn't among the levels above, since the state at a charge of 0 misses being stable by 0.12 eV where it comes nearest. In that state the hole traps itself. 32% of its orbital is on one Ge, with 43% in all on three Se nearby. The Ge's 3 bonds to Se, of 2.45 to 2.54 Å, shorten by between 0.08 and 0.12 Å. The Ge moves 0.28 Å relative to those neighbours.", "With the Fermi level at the valence-band top, the formation energy is 1.63 eV at a charge of 0. By these runs that charge is never stable.", "The remaining notes are on the crystal's structure and ground state.", "The ground state's band edges weren't searched for again with spin–orbit coupling, so its gap with that may be too wide."], "on_the_method": {"known_error": "Twenty donors' levels were 0.15 eV from measured ones on average, but the seven deeper than 0.1 eV were 0.4 off and the worst 1.4; formation energies were 0.5 eV off for Schottky and Frenkel pairs, nearly all in halides, and a like calculation of neutral oxygen vacancies was 0.8 eV off."}}, "run_times": {"this_property": ["Our DFT code, r²SCAN single point (56 atoms, 6 k-points): 1.7 min on 4 vCPUs (Intel Xeon).", "Our DFT code, r²SCAN single point (56 atoms, 30 k-points): 59 s on 16 vCPUs (Intel Xeon).", "Our DFT code, r²SCAN single point with band energies, 5 runs (56 atoms): from 33 s (6 k-points, bands at 23 k-points) to 1.8 min (6 k-points, bands at 42 k-points) on 16 vCPUs, summing to 4.8 min.", "Our DFT code, HSE06 single point with band energies (56 atoms, 4 k-points, bands at 3 k-points): 17 min on 32 vCPUs (Intel Xeon).", "Our DFT code, r²SCAN DFPT Γ-point phonons, permittivity and Born charges with their ground state (56 atoms, 12 k-points, further k-points of its own for the field's response): 16 min on 16 vCPUs (Intel Xeon).", "pydefect, finite-size charge corrections, 15 runs: 2 to 9 s each on 4 vCPUs, summing to 40 s.", "Its runs, timed or not, include those on the perfect crystal, and any on an element, but not those behind its hull of competing phases."]}}